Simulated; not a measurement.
{"formula": "NaLuS2", "space_group": "R-3m", "property": "point defect", "of": {"defect": "interstitial Lu"}, "method": {"name": "r²SCAN supercell at one k-point, searched from several starting structures in PBEsol, corrected for its size, and set against HSE06's band edges", "program": "VASP 6.6.1, with our DFT code for the band edges and the permittivity, and pydefect 0.10.1 for the correction"}, "notes": ["Charges from +3 to +1 were calculated, in a supercell of 48 atoms whose images lie 10.4 Å apart. There, at one mean-value k-point, away from Γ, VASP relaxed nine defect structures with PBEsol, and then, with r²SCAN, the best at each charge that the defect held. A relaxation stops, often at its first step in the second functional, once it is predicted to gain under 4 meV more in the first or 8 meV in the second, and that gain is counted. One that runs out of steps may have up to 50 meV left. The size correction (after Kumagai and Oba) uses a static permittivity of 8.2 to 14.1 by axis.", "The remaining notes are on the crystal's structure and ground state.", "The gap in r²SCAN is typically 20 to 30% too narrow, by our tests."], "caution": "Some of these results are doubtful; see the notes after them.", "values": {"host_band_gap_eV": 3.28, "stable_charges": [3, 2, 1, 0], "further_charges_may_be_stable": true, "transition_levels": [{"charges": "+3/+2", "above_valence_band_eV": 2.14, "below_conduction_band_eV": 1.14}, {"charges": "+2/+1", "above_valence_band_eV": 3.1, "below_conduction_band_eV": 0.18}, {"charges": "+1/0", "above_valence_band_eV": null, "below_conduction_band_eV": null}], "formation_energy_with_fermi_level_at_valence_band_top_eV": {"+3": -3.73, "+2": -1.59, "+1": 1.51, "0": null}, "formation_energy_with_fermi_level_in_mid_gap_eV": 1.19, "growth_for_these_energies": {"favours_the_defect": "most", "chemical_potentials_from_elements_at_0_K_eV": {"Lu": 0.0}, "in_equilibrium_with": ["elemental Lu"]}, "opposite_growth": {"chemical_potentials_from_elements_at_0_K_eV": {"Lu": -6.3}, "in_equilibrium_with": ["solid NaS₂ from the Materials Project"], "adds_to_formation_energy_eV": 6.3}, "unpaired_electrons": {"+3": 0, "+2": 1, "+1": 0}, "capture_of_a_carrier": {"charge_before": 2, "captures": "hole", "zero_phonon_line_eV": 2.14, "relaxation_energy_eV": 0.37, "mean_phonon_energy_meV": 35, "huang_rhys_factor": 10.6, "classical_barrier_to_nonradiative_capture_eV": 2.12, "emission_peak_if_radiative_eV": 1.77, "emission_width_at_300_K_eV": 0.35}}, "structure": {"cell": {"a": 3.886, "c": 19.825}, "sites": [["Na", "3a", 0, 0, 0], ["Lu", "3b", 0, 0, 0.5], ["S", "6c", 0, 0, 0.2414]], "relaxed_in": "r²SCAN", "starting_structure": "a measured one from the Crystallography Open Database"}, "ground_state": {"method": "r²SCAN", "program": "our DFT code", "energy_above_hull_meV_per_atom": 0, "magnetic_order": "none"}, "notes_on_the_results": {"notes": ["Aligned by the mean electrostatic potential, HSE06's valence-band top lies 0.40 eV below r²SCAN's, and its conduction-band bottom 0.20 eV above r²SCAN's, whose gap is 2.68 eV with the supercell's settings. Unless it is said below, a deep level stays put while those edges move, so its depth changes by that edge's shift.", "The level (+1/0) isn't settled: at a charge of 0, its electron might trap itself in so polar a crystal, and no distortion that would trap it was calculated. It isn't known whether the defect can turn negative. At a charge of +1 the electron has a wide orbital made of the band's own states, so that electron's energy is counted from the conduction-band bottom, and moves with it from r²SCAN to HSE06.", "At a charge of +3, it has 4 S at 2.50 Å and 3 Na at 3.01 to 3.04 Å, and 3 Na atoms have moved 0.7 Å away from it. At a charge of +2, with one unpaired electron and 69% of the atoms' spin on two Lu, it has 4 S at 2.52 Å, 3 Na at 3.03 Å and 1 Lu at 3.06 Å, and 3 Na atoms have moved 0.7 Å away from it. At a charge of +1, it has 4 S at 2.50 to 2.54 Å and 3 Na at 3.02 Å, and 3 Na atoms have moved 0.7 Å away from it.", "At a charge of +2 the defect can capture a hole from the valence-band top, which frees 2.14 eV. The atoms then move, by 1.8 amu^½ Å in mass-weighted distance, and give 0.37 eV to phonons, so the emission peaks at 1.77 eV. Of that relaxation, 0.20 eV is the correction for the cell's size, mostly for the ions' polarisation beyond it. The motion and its forces are only those within the cell. By the forces that set off that motion, the phonons' mean energy is 35 meV, and so the Huang–Rhys factor is 11. That makes the band 0.27 eV wide at half its height in the cold, and 0.35 eV at 300 K. The two states' parabolas cross 2.1 eV up, which is the classical barrier to capture without light. Any error in HSE06's gap passes into these energies. Stiff modes rule the phonons' mean energy, so the Huang–Rhys factor is a lower bound. In our tests in GaN, this method's emission peaks were 0.15 to 0.9 eV too low.", "These further numbers aren't settled. With a calculated band mass of 0.52 free-electron masses, a hydrogen-like model would bind the electron at a charge of 0 by roughly 0.05 eV.", "These numbers aren't settled, and are only for information. With the Fermi level at the valence-band top, the formation energy came out at 4.74 eV or less at a charge of 0. A bound isn't a run's energy, but that of the next charge with a weakly bound carrier added.", "With the Fermi level less than 1.24 eV above the valence-band top its energy is below zero, so it would form until it had pushed the Fermi level back.", "The size correction reaches 2.1 eV, so the energy at a charge of +3 is less sure. Each charge's spin was chosen at a k-point that splits degenerate levels, and in PBEsol unless another came close there, so a higher one may be the true one. Only its likeliest places were calculated, so a lower one may have been missed. Only the nearest neighbours are listed, so longer bonds may be left out. HSE06 often makes so wide a gap too narrow, by a few tenths of an eV or, in the widest, by over 2 eV, so levels may lie further from one edge or both than is given, and one just inside the true gap may be missed. The edges' error also passes into the formation energies of charged states, and of those with a shallow or localised carrier."], "on_the_method": {"known_error": "This sort of defect wasn't checked systematically, but donors' levels deeper than 0.1 eV were 0.4 eV from measured ones on average, and anion vacancies' 0.6 eV; formation energies were 0.5 eV off for Schottky and Frenkel pairs, nearly all in halides, and a like calculation of neutral oxygen vacancies was 0.8 eV off."}}, "run_times": {"this_property": ["Our DFT code, r²SCAN single point (4 atoms, 108 k-points): 4 s on 4 vCPUs (Intel Xeon).", "Our DFT code, HSE06 single point (4 atoms, 108 k-points): 8 s on 16 vCPUs (AMD EPYC).", "Our DFT code, r²SCAN single point with band energies (4 atoms, 256 k-points, bands at 4 k-points): 8 s on 4 vCPUs (Intel Xeon).", "Our DFT code, r²SCAN DFPT Γ-point phonons, permittivity and Born charges with their ground state (4 atoms, 108 k-points, further k-points of its own for the field's response): 42 s on 4 vCPUs (Intel Xeon).", "pydefect, finite-size charge corrections, 14 runs: 2 to 4 s each on 4 vCPUs, summing to 36 s.", "Its runs, timed or not, include those on the perfect crystal, and any on an element, but not those behind its hull of competing phases."]}}